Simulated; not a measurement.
{"formula": "AgGaS2", "space_group": "I-42d", "property": "the gap, split-off energies, and Rashba and valley splittings of an insulator", "method": {"name": "a study of the band edges with spin–orbit coupling, starting from the crystal as relaxed in r²SCAN", "program": "dft", "settings": {"functional": "r2SCAN"}, "run_in": "r²SCAN with spin–orbit coupling", "as_run": ["The DFT code calculated the crystal again in r²SCAN with spin–orbit coupling, self-consistently and with no atom moved."], "in_general": "The DFT code finds the band edges self-consistently with spin–orbit coupling, on the ground state's structure. A Rashba or other linear coefficient is half the slope at which the spins' branches part, from where time reversal joins them. In r²SCAN, split-off energies lie typically 5% under the measurements in Carrier and Wei (arXiv:cond-mat/0403409). One giant Rashba splitting matches Sakano's photoemission (arXiv:1205.3005). The gaps are too narrow. The DFT code gives the levels and spins. Our own scripts take their differences and slopes, and take the crystal field out of a split-off energy by Hopfield's model."}, "notes": ["The DFT code calculated the crystal again in r²SCAN with spin–orbit coupling, self-consistently and with no atom moved."], "structure": {"cell": {"a": 5.758, "c": 10.384}, "sites": [["Ag", "4a", 0, 0, 0], ["Ga", "4b", 0, 0, 0.5], ["S", "8d", 0.2894, 0.25, 0.125]], "relaxed_in": "r²SCAN", "starting_structure": "a measured one from the Crystallography Open Database"}, "values": {"band_gap_with_spin–orbit_coupling_in_r²SCAN_in_eV": 1.56, "split-off_energy_of_the_valence_edge_in_r²SCAN_in_eV": null, "spin_splitting_at_the_valence_edge_in_r²SCAN_in_meV": 2, "linear_coefficient_of_the_valence_edge's_spin_splitting_in_r²SCAN_in_eV_Å": 0.07, "share_of_Rashba's_pattern_in_the_valence_edge's_spins_in_r²SCAN_in_%": 0, "share_of_the_valence_edge's_spins_on_one_axis_in_r²SCAN_in_%": 50, "overall_share_of_the_valence_edge's_spins_on_one_axis_in_r²SCAN_in_%": 50, "split-off_energy_of_the_conduction_edge_in_r²SCAN_in_eV": null, "spin_splitting_at_the_conduction_edge_in_r²SCAN_in_meV": 0, "linear_coefficient_of_the_conduction_edge's_spin_splitting_in_r²SCAN_in_eV_Å": 0.04, "share_of_Rashba's_pattern_in_the_conduction_edge's_spins_in_r²SCAN_in_%": 0, "share_of_the_conduction_edge's_spins_on_one_axis_in_r²SCAN_in_%": null, "overall_share_of_the_conduction_edge's_spins_on_one_axis_in_r²SCAN_in_%": null, "valley_splitting_of_the_valence_edge_in_r²SCAN_in_meV": 0}, "notes_on_the_results": {"notes": ["Band gap with the coupling: 1.56 eV, direct, at Γ, against 1.57 eV without it.", "Without the coupling, the valence edge at Γ has three levels within 283 meV. With it, the second pair of levels there lies 274 meV lower than the first, and the third 299 meV lower. The closest fit to one threefold level has a split-off energy of 39 meV. That doesn't count as a value, since unrelated levels can fit so small an energy by chance.", "Without the coupling, the conduction edge isn't a threefold level that lies clear of the other bands, so it gets no split-off energy.", "Spins at the valence edge: the band's two branches lie 2.2 meV apart. The edge lies 0.016 Å⁻¹ from Γ, where time reversal makes them meet, and under 1 meV higher than the band there. Near Γ they part by 2αk, with a linear coefficient α of 0.07 eV Å across [0 0 1] and next to nothing along it. The spins turn the opposite way to k as k goes round the point, in Dresselhaus's pattern. Their component along any one axis makes up at most 50% of their squared length, with each direction of k weighted by its splitting squared. By the same measure, Rashba's pattern makes up 0%.", "Spins at the conduction edge: the band's two branches lie within 1 meV of each other. Near Γ they have no splitting that is linear in k, or one with a coefficient under 0.05 eV Å."]}, "run_times": {"this_calculation": ["r²SCAN+SOC single point with band energies (8 atoms, 75 k-points, with a search for the band edges over many further k-points): 1.7 min on 16 vCPUs (Intel Xeon)."]}}